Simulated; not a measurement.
{"film": "RuSi", "face": "CsCl-type RuSi(110)", "precursor": "Ru(EtCp)2", "co_reactants": ["SiH2Cl2"], "abbreviations": {"EtCpH": "1-ethylcyclopentadiene, C7H10", "EtCp": "ethylcyclopentadienyl, C7H9"}, "about": "A calculated cycle of thermal atomic layer deposition (ALD), in growth on one face of the film itself, so it says nothing of nucleation on another material. Its values are calculated, and use a measurement only where they say so. The precursor and the process may never have been tried, and volatility wasn't calculated. * marks an adsorbed species, (g) a gas and (s) a solid. Formulas show which atoms are joined, and no multiple bonds.", "caveat": "In rev-vdW-DF2's tests of this slab with Cl, CO and an adatom, a finer k-mesh than the energies' moved an energy of adsorption by up to 0.03 eV (1.5%), a wider cell (where the site was the same) by 0.02 eV (1.1%), and more held layers by 0.04 eV (2.2%), where the percentages are of those energies' mean size. The film is taken to be this form of the crystal, though it may grow in another, or be amorphous.", "series": ["Thermal ALD on CsCl-type RuSi(110) with SiH2Cl2, in which the metal's precursor changes", "Thermal ALD on CsCl-type RuSi(110) from Ru(EtCp)2, in which the co-reactant changes", "Thermal ALD from Ru(EtCp)2 and SiH2Cl2, in which the film or its face changes"], "conditions": "Ru(EtCp)2 at 10 Pa for 2 s, then SiH2Cl2 at 100 Pa for 10 s, each followed by 5 s in vacuum.", "method": {"slab": "The slab was cut from the crystal at rev-vdW-DF2's lattice (a = 2.931 Å), and is 6.3 Å thick, with its lowest 50% of atoms held and Ru and Si outermost. In rev-vdW-DF2 it had the lowest surface energy of 8 endings of 5 low-index faces that aren't polar, each in its smallest cell, at chemical potentials midway between those of the film's equilibria with its two neighbouring solids.", "dft": "Plane-wave PAW DFT in our DFT code. Each adsorbed fragment and each step was calculated alone on a slab about 11 to 14 Å wide. Learned potentials proposed poses and paths, and rev-vdW-DF2 gave the structures and the adsorbates' harmonic vibrations. r²SCAN+rVV10, optB88-vdW and RPBE are single points on those. optB88-vdW is close kin to rev-vdW-DF2, so their agreement shows little. RPBE has no dispersion, and can leave a molecule unbound on those structures, which acts as a false barrier to its landing, so its kinetics means little for bulky precursors.", "network": "The steps were listed by rule: the loss of each ligand, the scissions of small fragments, chosen transfers of H and of ligands, and the ways to volatile products. A step outside that list may be faster. A metal complex or silane that any of our cycles doses is taken only in the pose in which it lands, even where a step makes it on the face. Some have a form that is lower by 0.2 to about 2 eV, so such a step can be far too slow. A larger ligand breaks down only by the one or two routes that a rough search with the learned potential PET-MAD found easiest, and takes H in one order. That choice matters: for one Ru precursor, adding other cycles' carbon fragments cut the growth 7 to 600 times, and the precursor's own deposition thousands of times.", "rates": "Harmonic transition-state theory, on the adsorbates' own modes less a saddle's lowest, with those under 50 cm⁻¹ raised to that, and ideal gases with their full entropy. There's no tunnelling, and equivalent paths count once. Diffusion and a molecule's landing in its adsorbed state are assumed to have no barrier. An atom joins or leaves a solid, with no barrier, as a bare adatom. On a flat face a lone one usually lies well above the solid, so the last ligand may leave more easily at a real step or island. A metal atom can also do so with one of the face's O, as at a kink, and in a further run with one halogen. Either can give etching, which may or may not be real. Where DFT's layers of a compound film's own elements, or of Al or Zn, gather into islands, atoms also pass straight between those and the solids, which can speed etching as well as growth, though a step's values are a lone adatom's. Other atoms first have to leave theirs.", "simulation": "Our own mean-field rate equations, with 15 sites a nm² and nothing fitted to measurements, ran from the clean face for up to 100 cycles. Residues can go on building up for thousands, so even a growth that isn't marked as still changing may later fall, or stop. By-products never return, one with a metal, Si or B but no C or H leaves no faster than its vapour pressure in that functional allows (where it isn't also a reactant, and the calculated solids and 100 Pa of O2 can make it up; RPBE's is often many powers of ten above the others', and can give false etching), and the face keeps its structure. In a cycle, residues stay on top and block the face, and a solid that their chemical potentials favour is only noted. The precursor was also run by itself, on the steps that all its cycles on this face share, and once more with its metal's carbides, nitrides, oxides and phosphides free to grow and one atomic layer of the film within reach. Any carbon of its own can also become graphite, with no barrier, in a third such run, and in no other. In those three its own O, and its N except on a nitride, are crowded as its other fragments are. No other solid has a surface of its own, so the model can miss the growth of an oxide that ends a real window. The cycles ended sooner only where they repeated exactly, or were very slow to integrate. Any others are marked as still changing if their deposit varied by over 5% plus 0.005 atoms a nm² in the last 30, unless they swing. A swing's mean can depend on the time steps. The metal and each calculated compound of the film's two elements can grow, with no barrier to nucleation or to mixing, though a bare metal atom reaches a compound only through its pure solid, and one atomic layer of the earlier film can react in each cycle, or in the whole of a reactant's run by itself. Many windows rest on that depth. Si or B that nothing takes up stays adsorbed, so its dose limits itself by assumption. Bare foreign adatoms that are under 1e-20 a site name no solid, unless the face also holds islands of them, or bare carbon chains. A gas whose solids weren't calculated is assumed to have another halide's vapour pressure: RuCl3 takes RuI3's. In rev-vdW-DF2 at 300 °C, 37 pairs of one metal's like chlorides, bromides and iodides, of which at least one was under 100 Pa, differed by a mean 0.8 powers of ten (6% of the free energy of vaporisation), and Mo's and Rh's fluorides by up to 4.", "crowding": "A fragment's binding weakens as in DFT's layers of it, or of one with the same two or more atoms other than H, and steeply beyond the densest, which a small cell can make too sharp for a large ligand. Any other, and NH3, is raised by the layer's spreading pressure times its van der Waals footprint, and if it's volatile by at most its binding. Any attraction in DFT's layers is left out, unless single atoms gather into islands. A gas with a calculated vapour pressure counts as volatile above 1e-4 Pa, a sharp switch that can itself start or stop the growth. Only this cycle's own layers lend their curves, so another cycle on this face may crowd the same fragment differently. A molecule that may lie on top of the layer takes almost no room, so one that evaporates slowly can pile up past a layer. A metal complex's saddle is raised as its reactants are, and any other by the mean of its two sides. There are no hydrogen bonds between unlike species, so NH3 and H2O are hindered too much. In 5678 of our rev-vdW-DF2 calculations of a fragment or a saddle in a layer of another, made after this rule was chosen, the mean rise was 0.52 eV, and 0.80 eV by this rule, whose mean error was 0.50 eV (77% of the rises' mean size). 40% of those layers were of O, CO, Cl or F, and 75% on pure metals. A full layer can jam, since a step's products need their whole size in it, which can give a false lack of growth. Growth can be very sensitive to those sizes: making one residue 7% smaller cut one cycle's a hundredfold, and giving fragments that differ only in H their own sizes, in place of one, moved some onsets by over 200 K, in several functionals alike. The model also assumes that H crowds only H, that bare metal atoms crowd only each other, that a co-reactant's own O, N, halogen, Si, B, Al or Zn species crowd only each other (but for O beside a halide or oxide precursor), and that all the rest crowd each other. In DFT's layers those groups do crowd each other. The assumption stands in for a real layer's defects and for reactions on top of it, so the groups' amounts can add up to more than a real face holds. One further run has a single group. Where a layer was calculated in two cells, and its lone fragment binds more strongly in the wider one than in the narrower, that gain is left out, as is any smaller repulsion."}, "checks_against_measurements": ["This model missed our pass mark against published processes (70% of each outcome right, and temperatures within 50 K, better than guessing their median and 75% in order). So did an earlier version, whose cases guided its changes. It ran at its own doses, on flat faces, and is fitted to no case, but wasn't built blind to any. Growth counted, self-limited or not, at any temperature that the paper tried, unless one foreign solid stayed favoured. The figures are rev-vdW-DF2's. Its new cases are too few for a pass. Of 6 processes that grew the metal, it grew it in 3, but all of those are just old cases with one more dose. In 6 that grew an oxide or a nitride, it grew no metal, but nothing else either. For 7 precursors, its temperatures of decomposition were a mean 219 K from the published ones (42% of the absolute temperature; +162 K with its sign), or 120 K (23%; +40 K) if their carbon can become graphite, against 85 K for guessing their median. Many of the published ones are only upper bounds, and one is disputed. On the old cases, which are no test of the changes, it grew the metal in 19 of the 24 that did (RPBE in 4, and rev-vdW-DF2 in 2 if every adsorbate crowds every other), and wrongly in 3 of the 11 that didn't. It was off by 78 K (16%; +58 K) in 18 lowest reported temperatures of growth, against 47 K for guessing, and by 267 K (50%; +255 K) in 8 of decomposition, or 126 K (24%; +37 K) with graphite, against 86 K. Temperatures outside 50 to 650 °C count as those ends, and without graphite 9 of the 15 precursors didn't decompose below 650 °C. Most of the processes that grew the metal burn the ligands of Ru, Rh or Ir, and none confirms the model's growth from a chloride, or of a silicide or an aluminide.", "Against the tabulated enthalpies of 26 whole reactions of 12 precursors (halides, carbonyls and RuO₄), for each molecule of precursor, the mean absolute error was 1.57 eV (47% of the mean size) in rev-vdW-DF2, 1.59 (47%) in r²SCAN+rVV10, 1.94 (57%) in optB88-vdW and 1.76 (52%) in RPBE. Every one was too far uphill in every method, so the methods' spread doesn't show this error. VASP repeated three of them in all but RPBE, and was a further 0.05 to 0.36 eV uphill (2% to 13% of the error). In rev-vdW-DF2, 93 differences between them of over 0.3 eV (5.1 on average) were 15% off, and 95% had the right sign. So rev-vdW-DF2 missed our pass mark (0.5 eV and 15%). For 3 that burn two precursors' ligands, the mean absolute error was 5.53 eV (8.9% of the mean size) in rev-vdW-DF2, 4.46 (7.1%) in r²SCAN+rVV10, 5.67 (9.1%) in optB88-vdW and 4.88 (7.8%) in RPBE. So rev-vdW-DF2 missed our pass mark (the same).", "Against 15 barriers of small molecules on Ru, Rh, Ir and NiAl, derived from measurements (three are those of functionals that match molecular beams, one of them RPBE), the mean absolute error was 0.41 eV (46% of the mean size) in rev-vdW-DF2, 0.50 (55%) in r²SCAN+rVV10, 0.35 (39%) in optB88-vdW and 0.16 (18%) in RPBE. On average rev-vdW-DF2 put the 7 from the gas 0.56 eV (77%) too low, the 5 splittings on the surface 0.29 eV (31%) too low and the 3 recombinations 0.28 eV (22%) too high. In rev-vdW-DF2, 29 differences between them of over 0.2 eV (0.87 on average) were 58% off, and 86% had the right sign. So rev-vdW-DF2 missed our pass mark (0.2 eV and 25%, with differences under 50% off and 85% right in sign). RPBE met it. Trends between faces are barely tested. No measured case had a halogen, a precursor or a large ligand, or was on Mo or a silicide.", "Against 9 binding energies of H, O and small molecules on Ru, Rh and Ir, derived from measurements, the mean absolute error was 0.33 eV (29% of the mean size) in rev-vdW-DF2, 0.49 (43%) in r²SCAN+rVV10, 0.33 (29%) in optB88-vdW and 0.29 (25%) in RPBE. In rev-vdW-DF2, all of them were too strong. RPBE's error is mostly that of NH₃ and two alkanes, which it binds too weakly or not at all. In rev-vdW-DF2, 7 differences between them of over 0.2 eV (0.61 on average) were 25% off, and 100% had the right sign. So rev-vdW-DF2 missed our pass mark (0.2 eV and 25%, with differences under 50% off and 85% right in sign). Trends between faces are barely tested. No measured case had a halogen, a precursor or a large ligand, or was on Mo or a compound."], "this_network": {"fragments": 78, "steps": {"with a saddle": 98, "with an estimated top": 3, "dropped, since a fragment of theirs falls apart by itself": 1}, "layers": 13}, "how_steps_are_given": "Each functional's list is the reaction energy and the barrier (electronic, in eV), and log10 of the rate constant per second at 200, 300 and 400 °C. All are for the bare face, and count from reactants that lie apart, so crowding changes them. A rate is the constant times each reactant's coverage, and a landing's is for one site at its dose's pressure. The bonds and the prefactor are rev-vdW-DF2's, and the prefactor goes with the electronic barrier at 300 °C. The lists of fastest steps rank only scissions, chosen transfers and desorption, and not additions or most other reverse steps, which may be faster.", "cycle": {"simulation": "rev-vdW-DF2's at 450 °C", "outcome": "self-limited growth, off the film's composition, with solid C favoured", "its last cycle's balance for each Ru atom, to two figures, without traces but with side reactions, which an endless supply of gas can make huge": "Ru(EtCp)2(g) + 1e+06 SiH2Cl2(g) → 0.5 Ru2Si3(s) + 0.56 cyclo[C(CHCH3)CHCHCHCH](g) + 0.24 SiHCl3(g) + 1e+06 SiCl2(g) + 0.16 C2H4(g) + 0.051 SiH3Cl(g) + 4.8 C2H2(g) + 1e+06 H2(g) + 2.8 HCl(g)", "route": "One closed route along that cycle's net flows, for one unit of Ru2Si3. Others run beside it, so its net reaction needn't be the balance.", "net": {"reaction": "2 Ru(EtCp)2(g) + 3 SiH2Cl2(g) → Ru2Si3(s) + 4 cyclo[C(CHCH3)CHCHCHCH](g) + 2 H2(g) + 6 HCl(g)", "electronic energy, and free energy at 200, 300 and 400 °C with each gas at 1 bar, in eV": {"rev-vdW-DF2": [6.04, 0.45, -0.57, -1.59], "r²SCAN+rVV10": [6.98, 1.39, 0.38, -0.64], "optB88-vdW": [6.46, 0.87, -0.15, -1.17], "RPBE": [5.43, -0.16, -1.17, -2.2]}, "agreement": "The functionals disagree on the sign at 300 °C, where they differ by up to 1.55 eV, or 273% of its mean size.", "by_other_methods": {"about": "Enthalpy at 298 K, partly from measurement. The gases and the solid's free atoms are in each method, in Gaussians, with rev-vdW-DF2's vibrations. The atoms condense by their elements' measured enthalpies of sublimation (CRC Handbook, 2000), and a compound forms from its elements in rev-vdW-DF2. It has no spin–orbit coupling, whose lowering of a heavy atom would put deposition further downhill. No rate or simulation uses it. Against the tabulated enthalpies of 12 reductions of gaseous halides and oxides by H₂, the mean absolute error was 0.46 eV (20% of the mean size) in ωB97M-V, 0.55 (23%) in ωB97M(2) and 0.35 (15%) in CCSD(T). So ωB97M-V missed our pass mark (0.5 eV and 15%). On the 26 reactions by which the slabs' methods were checked, the mean absolute error was 0.72 eV (21% of the mean size) in ωB97M-V, 0.85 (25%) in ωB97M(2) and 0.32 (9.4%) in CCSD(T). On the 3 that burn ligands, the mean absolute error was 1.68 eV (2.7% of the mean size) in ωB97M-V, 1.68 (2.7%) in ωB97M(2) and 0.32 (2.1%) in CCSD(T) (on the 1 that gave a value). No scored case had Rh or Ir.", "enthalpy_at_25_°C_eV": {"CCSD(T)": 6.4, "ωB97M-V": 6.4, "ωB97M(2)": 7.63}}}, "doses": [{"dose": "Ru(EtCp)2", "sum": "2 Ru(EtCp)2(g) + 3 Si* → Ru2Si3(s) + 4 cyclo[C(CHCH3)CHCHCHCH](g) + 2 H2(g)", "steps": [{"step": "Ru(EtCp)2(g) → Ru(EtCp)2*", "times": "2", "rev-vdW-DF2": [-0.9, 0.0, 3.7, 3.6, 3.6], "r²SCAN+rVV10": [-1.07, 0.0, 3.7, 3.6, 3.6], "optB88-vdW": [-1.03, 0.0, 3.7, 3.6, 3.6], "RPBE": [0.54, 0.54, -7.1, -5.9, -5.0]}, {"step": "Ru(EtCp)2* → Ru(cyclo[C(CHCH3)CHCHCHCH])(EtCp)* + H*", "times": "2", "rev-vdW-DF2": [0.26, 0.84, 4.8, 6.1, 7.0], "r²SCAN+rVV10": [0.27, 0.87, 4.5, 5.8, 6.8], "optB88-vdW": [0.39, 0.94, 3.6, 5.2, 6.2], "RPBE": [1.62, 1.62, -2.6, 0.1, 2.0], "bonds_at_the_saddle": "C–H 1.72 Å", "log10_prefactor": 13.4}, {"step": "Ru(cyclo[C(CHCH3)CHCHCHCH])(EtCp)* → Ru(EtCp)* + cyclo[C(CHCH3)CHCHCHCH]*", "times": "2", "rev-vdW-DF2": [-0.86, 0.19, 10.8, 11.2, 11.5], "r²SCAN+rVV10": [-0.87, 0.25, 10.2, 10.8, 11.1], "optB88-vdW": [-0.84, 0.15, 11.3, 11.7, 11.9], "RPBE": [-1.28, 0.05, 12.3, 12.5, 12.6], "bonds_at_the_saddle": "Ru–C 2.90 Å", "log10_prefactor": 13.0}, {"step": "Ru(EtCp)* → Ru(cyclo[C(CHCH3)CHCHCHCH])* + H*", "times": "2", "rev-vdW-DF2": [0.49, 1.09, 2.7, 4.5, 5.7], "r²SCAN+rVV10": [0.53, 1.19, 1.7, 3.6, 5.0], "optB88-vdW": [0.59, 1.11, 2.5, 4.3, 5.6], "RPBE": [0.88, 1.28, 0.7, 2.8, 4.3], "bonds_at_the_saddle": "C–H 1.94 Å", "log10_prefactor": 14.1}, {"step": "Ru(cyclo[C(CHCH3)CHCHCHCH])* → Ru* + cyclo[C(CHCH3)CHCHCHCH]*", "times": "2", "rev-vdW-DF2": [1.42, 2.03, -7.8, -4.1, -1.5], "r²SCAN+rVV10": [1.38, 2.04, -8.0, -4.2, -1.6], "optB88-vdW": [1.38, 1.94, -6.9, -3.4, -0.9], "RPBE": [1.5, 2.21, -9.8, -5.7, -2.9], "bonds_at_the_saddle": "Ru–C 2.86 Å", "log10_prefactor": 13.7}, {"step": "cyclo[C(CHCH3)CHCHCHCH]* → cyclo[C(CHCH3)CHCHCHCH](g)", "times": "4", "rev-vdW-DF2": [1.72, 1.72, 0.8, 3.8, 5.9], "r²SCAN+rVV10": [1.85, 1.85, -0.6, 2.7, 5.0], "optB88-vdW": [1.61, 1.61, 2.0, 4.8, 6.7], "RPBE": [0.13, 0.13, 13.0, 13.1, 13.1], "log10_prefactor": 18.9}, {"step": "2 H* → H2*", "times": "2", "rev-vdW-DF2": [0.1, 0.2, 10.9, 11.2, 11.5], "r²SCAN+rVV10": [0.07, 0.17, 11.2, 11.5, 11.7], "optB88-vdW": [0.12, 0.24, 10.4, 10.8, 11.2], "RPBE": [0.05, 0.16, 11.3, 11.6, 11.8], "bonds_at_the_saddle": "H–H 1.32 Å", "log10_prefactor": 12.9}, {"step": "H2* → H2(g)", "times": "2", "rev-vdW-DF2": [0.35, 0.35, 11.5, 12.1, 12.4], "r²SCAN+rVV10": [10.1, 10.9, 11.4], "optB88-vdW": [0.26, 0.26, 12.5, 12.8, 13.1], "RPBE": [0.13, 0.13, 13.0, 13.1, 13.1], "log10_prefactor": 15.1}, {"step": "Ru* → Ru(s)", "times": "2", "reaction_energy_eV": {"rev-vdW-DF2": -1.86, "r²SCAN+rVV10": -1.65, "optB88-vdW": -1.77, "RPBE": -1.63}}, {"step": "2/3 Ru(s) + Si* → 1/3 Ru2Si3(s)", "times": "3", "reaction_energy_eV": {"rev-vdW-DF2": -1.12, "r²SCAN+rVV10": -1.31, "optB88-vdW": -1.09, "RPBE": -1.26}}]}, {"dose": "SiH2Cl2", "sum": "3 SiH2Cl2(g) → 6 HCl(g) + 3 Si*", "steps": [{"step": "SiH2Cl2(g) → SiH2Cl2*", "times": "3", "rev-vdW-DF2": [-1.69, 0.0, 4.9, 4.9, 4.8], "r²SCAN+rVV10": [-1.89, 0.0, 4.9, 4.9, 4.8], "optB88-vdW": [-1.51, 0.0, 4.9, 4.9, 4.8], "RPBE": [-0.79, 0.0, 4.9, 4.9, 4.8]}, {"step": "SiH2Cl2* → SiHCl2* + H*, with no saddle by assumption", "times": "3", "note": "Many starts of SiH2Cl2* fell apart as they relaxed on the learned potential PET-MAD, so the simulation lets it split and rejoin with no saddle, beside any path that has one. DFT didn't test that.", "reaction_energy_eV": {"rev-vdW-DF2": -0.05, "r²SCAN+rVV10": 0.0, "optB88-vdW": -0.08, "RPBE": -0.04}}, {"step": "SiHCl2* → SiHCl* + Cl*", "times": "3", "rev-vdW-DF2": [0.56, 0.73, 5.2, 6.5, 7.5], "r²SCAN+rVV10": [0.67, 0.78, 4.6, 6.1, 7.1], "optB88-vdW": [0.54, 0.79, 4.6, 6.1, 7.1], "RPBE": [0.67, 0.86, 3.9, 5.4, 6.5], "bonds_at_the_saddle": "Si–Cl 2.83 Å", "log10_prefactor": 13.0}, {"step": "SiHCl* → SiCl* + H*", "times": "3", "rev-vdW-DF2": [0.0, 10.5, 11.0, 11.3], "r²SCAN+rVV10": [-0.04, 10.4, 10.9, 11.3], "optB88-vdW": [0.09, 0.44, 9.3, 10.0, 10.5], "RPBE": [0.02, 0.37, 10.0, 10.6, 11.0], "bonds_at_the_saddle": "Si–H 3.38 Å", "log10_prefactor": 13.9}, {"step": "SiCl* → Cl* + Si*", "times": "3", "rev-vdW-DF2": [0.71, 0.82, 3.9, 5.4, 6.5], "r²SCAN+rVV10": [0.86, 0.99, 2.1, 4.0, 5.2], "optB88-vdW": [0.72, 0.79, 4.2, 5.7, 6.7], "RPBE": [1.0, 1.05, 1.4, 3.4, 4.7], "bonds_at_the_saddle": "Si–Cl 2.49 Å", "log10_prefactor": 12.6}, {"step": "Cl* + H* → HCl*", "times": "6", "rev-vdW-DF2": [0.74, 0.8, 4.9, 6.3, 7.3], "r²SCAN+rVV10": [0.75, 0.88, 4.0, 5.6, 6.6], "optB88-vdW": [0.72, 0.8, 4.8, 6.2, 7.2], "RPBE": [0.59, 0.74, 5.5, 6.8, 7.7], "bonds_at_the_saddle": "Cl–H 1.51 Å", "log10_prefactor": 13.3}, {"step": "HCl* → HCl(g)", "times": "6", "rev-vdW-DF2": [0.25, 0.25, 11.9, 12.2, 12.4], "r²SCAN+rVV10": [11.1, 11.6, 11.9], "optB88-vdW": [0.25, 0.25, 11.9, 12.2, 12.4], "RPBE": [-0.18, 0.0, 13.0, 13.1, 13.1], "log10_prefactor": 14.5}]}]}, "competing_reactions": {"fastest_steps_of_each_reactant_and_ligand": {"Ru(EtCp)2*": [{"step": "Ru(EtCp)2* → Ru(EtCp)2(g)", "rev-vdW-DF2": [0.9, 0.9, 8.4, 10.0, 11.0], "r²SCAN+rVV10": [1.07, 1.07, 6.7, 8.5, 9.8], "optB88-vdW": [1.03, 1.03, 7.1, 8.9, 10.1], "RPBE": [-0.54, 0.0, 13.0, 13.1, 13.1], "log10_prefactor": 17.9}, {"step": "Ru(EtCp)2* + H* → Ru(EtCp)* + EtCpH*", "note": "Its top isn't a converged saddle, but is held where a learned potential's was.", "rev-vdW-DF2": [-1.05, 7.2, 8.0, 8.7], "r²SCAN+rVV10": [-1.1, 0.58, 6.1, 7.2, 7.9], "optB88-vdW": [-0.94, 0.41, 7.9, 8.6, 9.2], "RPBE": [-0.2, 0.36, 8.5, 9.1, 9.6], "log10_prefactor": 12.2}, {"step": "Ru(EtCp)2* → Ru(cyclo[C(CHCH3)CHCHCHCH])(EtCp)* + H*", "values": "as above"}], "SiH2Cl2*": [{"step": "SiH2Cl2* → SiHCl2* + H*, with no saddle by assumption", "values": "as above"}, {"step": "SiH2Cl2* → SiHCl2* + H*", "rev-vdW-DF2": [-0.05, 0.29, 10.8, 11.3, 11.6], "r²SCAN+rVV10": [0.0, 0.39, 9.8, 10.4, 10.9], "optB88-vdW": [-0.08, 0.28, 10.8, 11.3, 11.7], "RPBE": [-0.04, 10.4, 10.9, 11.3], "bonds_at_the_saddle": "Si–H 3.25 Å", "log10_prefactor": 13.8}, {"step": "SiH2Cl2* → SiH2Cl* + Cl*", "rev-vdW-DF2": [0.29, 0.94, 2.9, 4.7, 5.9], "r²SCAN+rVV10": [0.38, 1.03, 1.9, 3.8, 5.2], "optB88-vdW": [0.24, 0.88, 3.5, 5.2, 6.3], "RPBE": [0.38, 1.0, 2.2, 4.1, 5.4], "bonds_at_the_saddle": "Si–Cl 2.88 Å", "log10_prefactor": 12.9}, {"step": "SiH2Cl2* → SiH2Cl2(g)", "rev-vdW-DF2": [1.69, 1.69, -1.0, 2.0, 4.2], "r²SCAN+rVV10": [1.89, 1.89, -3.2, 0.2, 2.6], "optB88-vdW": [1.51, 1.51, 0.8, 3.6, 5.5], "RPBE": [0.79, 0.79, 8.6, 10.0, 10.9], "log10_prefactor": 16.9}], "(EtCp)*": [{"step": "(EtCp)* → cyclo[C(CHCH3)CHCHCHCH]* + H*", "rev-vdW-DF2": [0.29, 0.56, 8.8, 9.7, 10.3], "r²SCAN+rVV10": [0.32, 0.62, 8.3, 9.2, 9.9], "optB88-vdW": [0.29, 0.56, 8.9, 9.7, 10.3], "RPBE": [0.25, 0.57, 8.8, 9.6, 10.2], "bonds_at_the_saddle": "C–H 1.67 Å", "log10_prefactor": 14.6}]}, "the_precursor_alone": {"about": "One dose and purge of the precursor on the clean face at 400 °C, in rev-vdW-DF2's simulation.", "gases_given_off_less_taken_up_per_nm2": {"H2(g)": 2.1, "Ru(EtCp)2(g)": -0.72, "cyclo[C(CHCH3)CHCHCHCH](g)": 0.065}, "left_on_each_nm2": {"Ru(cyclo[C(CHCH3)CHCHCHCH])*": 0.6, "cyclo[C(CCH2)CCHCHCH]*": 0.59, "C*": 0.14, "C2*": 0.12, "CCHCHCHC*": 0.1, "cyclo[CCCHCHCH]*": 0.076}, "one_of_its_routes": "Ru(EtCp)2(g) → Ru(cyclo[C(CHCH3)CHCHCHCH])* + cyclo[C(CCH2)CCHCHCH]* + 5/2 H2(g)", "steps": [{"step": "Ru(EtCp)2(g) → Ru(EtCp)2*", "values": "as above"}, {"step": "Ru(EtCp)2* → Ru(cyclo[C(CHCH3)CHCHCHCH])(EtCp)* + H*", "values": "as above"}, {"step": "Ru(cyclo[C(CHCH3)CHCHCHCH])(EtCp)* → Ru(EtCp)* + cyclo[C(CHCH3)CHCHCHCH]*", "values": "as above"}, {"step": "Ru(EtCp)* → Ru(cyclo[C(CHCH3)CHCHCHCH])* + H*", "values": "as above"}, {"step": "cyclo[C(CHCH3)CHCHCHCH]* → cyclo[C(CHCH2)CHCHCHCH]* + H*", "rev-vdW-DF2": [0.15, 0.83, 5.1, 6.4, 7.4], "r²SCAN+rVV10": [0.16, 0.86, 4.8, 6.2, 7.1], "optB88-vdW": [0.2, 0.91, 4.2, 5.7, 6.7], "RPBE": [0.44, 1.08, 2.4, 4.2, 5.5], "bonds_at_the_saddle": "C–H 1.68 Å", "log10_prefactor": 13.7}, {"step": "cyclo[C(CHCH2)CHCHCHCH]* → cyclo[C(CCH2)CHCHCHCH]* + H*", "rev-vdW-DF2": [0.42, 1.26, 1.3, 3.4, 4.9], "r²SCAN+rVV10": [0.32, 1.33, 0.6, 2.8, 4.4], "optB88-vdW": [0.56, 1.44, -0.6, 1.8, 3.5], "RPBE": [0.7, 1.46, -0.8, 1.6, 3.4], "bonds_at_the_saddle": "C–H 1.74 Å", "log10_prefactor": 14.5}, {"step": "cyclo[C(CCH2)CHCHCHCH]* → cyclo[C(CCH2)CCHCHCH]* + H*", "rev-vdW-DF2": [-0.07, 0.93, 5.1, 6.7, 7.8], "r²SCAN+rVV10": [-0.1, 1.05, 3.9, 5.7, 6.9], "optB88-vdW": [-0.15, 0.91, 5.4, 6.9, 8.0], "RPBE": [-0.15, 0.79, 6.6, 7.9, 8.8], "bonds_at_the_saddle": "C–H 1.67 Å", "log10_prefactor": 14.9}, {"step": "2 H* → H2*", "times": "5/2", "values": "as above"}, {"step": "H2* → H2(g)", "times": "5/2", "values": "as above"}]}, "by_thermodynamics": {"about": "Each reactant's most favourable overall reaction by itself or with the film, whatever its rate, among the calculated solids and this network's gases, by rev-vdW-DF2's free energy at 300 °C.", "Ru(EtCp)2": {"reaction": "Ru(EtCp)2(g) → Ru(s) + 19/2 C(s) + 9/2 CH4(g)", "electronic energy, and free energy at 200, 300 and 400 °C with each gas at 1 bar, in eV": {"rev-vdW-DF2": [-4.77, -7.06, -7.48, -7.89], "r²SCAN+rVV10": [-4.83, -7.13, -7.55, -7.95], "optB88-vdW": [-4.96, -7.26, -7.68, -8.08], "RPBE": [-3.83, -6.12, -6.54, -6.95]}, "agreement": "The functionals agree on the sign at 300 °C, where they differ by up to 1.14 eV, or 16% of its mean size."}, "SiH2Cl2": {"reaction": "RuSi(s) + SiH2Cl2(g) → 1/2 Ru2Si3(s) + 1/2 SiCl4(g) + H2(g)", "electronic energy, and free energy at 200, 300 and 400 °C with each gas at 1 bar, in eV": {"rev-vdW-DF2": [-0.4, -0.57, -0.59, -0.62], "r²SCAN+rVV10": [-0.5, -0.53, -0.56], "optB88-vdW": [-0.39, -0.56, -0.59, -0.62], "RPBE": [-0.23, -0.4, -0.43, -0.46]}}}, "decomposition_in_the_gas": {"method": "Single points in Gaussian bases in our DFT code, on PBE0-D3(BJ) structures, for the single steps that a search with the learned potential OrbMol-v2 found likeliest. Saddles have transition-state theory's rates, and bonds that break without one a ceiling, from rejoining at every collision. The rates are for 10 Pa of the vapour in 100 Pa of N2, and are forward ones alone, so less is lost where the products rejoin. Surfaces, chains and routes of several steps aren't counted, and can be far faster. Against 5 measured rates of silanes' and aluminium alkyls' eliminations at high pressure, the rates were off by a mean factor of 18.1 in ωB97M-V, 19.8 in PBE0-D3(BJ) and 86.0 in r²SCAN-D4. As free-energy barriers, in ωB97M-V, 8 differences between them of over 0.2 eV (0.68 on average) were 29% off, and 100% had the right sign. So ωB97M-V missed our pass mark (tenfold, with differences under 50% off and 85% right in sign). No transition metal's rate was checked, nor the slowing at low pressure. These rates aren't in the simulation.", "Ru(EtCp)2": {"fastest_at_400_°C": "Ru(EtCp)2 → Ru(cyclo[C(CH2)CHCHCHCH])(EtCp) + CH3", "log10 of a ceiling on the calculated channels' forward rate per second at 200, 300 and 400 °C": {"ωB97M-V": [-18.3, -11.7, -7.0], "PBE0-D3(BJ)": [-16.8, -10.4, -5.9], "r²SCAN-D4": [-13.3, -7.5, -3.5], "ωB97M(2)": [-18.6, -11.9, -7.2], "CCSD(T)": [-17.8, -11.2, -6.6]}}, "SiH2Cl2": {"fastest_at_400_°C": "SiH2Cl2 → SiHCl + HCl", "log10 of the calculated channels' forward rate per second at 200, 300 and 400 °C": {"ωB97M-V": [-18.9, -13.3, -9.4], "PBE0-D3(BJ)": [-17.4, -12.1, -8.4], "r²SCAN-D4": [-18.2, -12.7, -8.9], "ωB97M(2)": [-19.7, -14.0, -10.0], "CCSD(T)": [-19.3, -13.6, -9.7]}}}}, "simulated_growth": {"about": "Simulated every 25 °C. Growth is the metal's atoms a nm² in the last cycle, and counts from 0.15. It's unlimited, as in chemical vapour deposition, if it's over 30 or if a dose of the precursor by itself still deposits over a quarter as much after 200 to 1,900 s of it, on the shared steps, which lack any traps or routes that this cycle's add. That deposit may then still be changing, by tenfold or more. What one reactant deposits otherwise is named at about that share, and etching is a net loss of the metal. Such rates assume an endless supply of gas. Self-limited growth needn't be saturated, since the cycle may clear the residues that stop a reactant by itself. A window is where growth is self-limited, the metal's share of the deposit is within 9 at.% of the film's, the precursor doesn't go on depositing with its residues, and no foreign solid is named. One is named only if it's favoured at the end of every dose (in unlimited growth, of the precursor's), among the elements and the incomplete set of compounds, nearly all binary, that were calculated. The face also has to hold over one atom a nm² of each of its foreign elements, even if only in whole ligands, so a solid may be favoured within a window too. Of several, the one that gains most for each of its atoms is named, though another may be more stable. All four functionals put every checked deposition from a halide, a carbonyl or RuO4 too far uphill, by about half of its enthalpy's mean size, so a lack of growth, or etching, may be false even where they agree.", "doubt": "Any metal from the precursor by itself grows at this compound face's rates, though it would soon cover the face, so such growth may be false. The precursor's carbon has no sink in the model's main runs, so any that stays shuts the face, and limits the growth by assumption. A lack of deposition by the precursor alone, or a window's upper end, is therefore no sign that it's stable. In the other limit, if its carbon can also become graphite with no barrier, which may be too easy, the precursor alone first goes on depositing at 400 °C in rev-vdW-DF2. Only bare C atoms and chains become graphite, so any other fragments can jam the face, and delay that by over 100 K. ", "rev-vdW-DF2": {"outcomes": {"50 to 100 °C": "no growth of RuSi", "125 to 425 °C": "no growth of RuSi, with solid SiC favoured", "450 to 475 °C": "self-limited growth, off the film's composition, with solid C favoured", "500 to 650 °C": "self-limited growth, off the film's composition"}, "°C": [100, 150, 200, 250, 300, 350, 400], "Ru in a cycle": [0, 0, 0, 0, 0, 0, 0.011], "Si in a cycle": [0, 0, 0, 0, 0, 0.0063, 0.016], "Ru from the precursor alone, with no sink for its carbon": [0, 0, 0, 0, 0, 0.011, 0.0063], "Ru from the precursor alone, if its residues can form solids, and its carbon graphite, with no barrier": [0, 0, 0, 0, 0, 0.014, 0.2], "still_changing_in_the_last_cycle": "50 and 350 °C", "C left in broken ligands by its first dose": [9.8, 12, 12, 12, 11, 11, 9.6], "at_400_°C_where_the_cycles_give_no_growth": {"left_on_each_nm2": {"Si*": 14, "cyclo[C(CCH2)CCHCHCH]*": 1.7, "C2*": 0.25, "CCHCHCHC*": 0.15}, "most_limiting_step": "C2H2* → C2H2(g), in the dose and purge of SiH2Cl2. Its barrier on the bare face is 1.87 eV. Made ten times faster both ways, it raises the growth a few cycles later from 0.011 to 0.029, the most of 30 tried that pile up no residue. Over the last 20 of 200 more cycles the mean growth is 0.036 with that haste, and 0.011 without."}}, "r²SCAN+rVV10": {"outcomes": {"50 to 75 °C": "no growth of RuSi", "100 to 475 °C": "no growth of RuSi, with solid SiC favoured", "500 to 525 °C": "self-limited growth, off the film's composition, with solid SiC favoured", "550 to 650 °C": "self-limited growth, off the film's composition"}, "°C": [100, 150, 200, 250, 300, 350, 400], "Ru in a cycle": [0, 0, 0, 0, 0, 0.0059, 0], "Si in a cycle": [0, 0, 0, 0, 0, 0.0089, 0.0067], "Ru from the precursor alone, with no sink for its carbon": [0, 0, 0, 0, 0, 0.0098, 0.013], "Ru from the precursor alone, if its residues can form solids, and its carbon graphite, with no barrier": [0, 0, 0, 0, 0, 0.011, 0.065], "still_changing_in_the_last_cycle": "350 °C", "C left in broken ligands by its first dose": [8.5, 9.8, 15, 15, 15, 14, 14], "at_400_°C_where_the_cycles_give_no_growth": {"left_on_each_nm2": {"Si*": 14, "cyclo[C(CCH2)CCHCHCH]*": 1.9, "cyclo[CCCHCHCH]*": 0.09, "C2*": 0.067}, "most_limiting_step": "Ru(EtCp)2* → Ru(cyclo[C(CHCH3)CHCHCHCH])(EtCp)* + H*, in the dose and purge of Ru(EtCp)2. Its barrier on the bare face is 0.87 eV. Made ten times faster both ways, it raises the growth a few cycles later from 0.0044 to 0.015, the most of 32 tried that pile up no residue. Over the last 20 of 200 more cycles the mean growth is 0.017 with that haste, and 0.0044 without."}}, "optB88-vdW": {"outcomes": {"50 to 75 °C": "no growth of RuSi", "100 to 400 °C": "no growth of RuSi, with solid SiC favoured", "425 to 475 °C": "self-limited growth, off the film's composition, with solid C favoured", "500 to 650 °C": "self-limited growth, off the film's composition"}, "°C": [100, 150, 200, 250, 300, 350, 400], "Ru in a cycle": [0, 0, 0, 0, 0.0063, 0.012, 0.064], "Si in a cycle": [0, 0, 0, 0, 0.0094, 0.018, 0.096], "Ru from the precursor alone, with no sink for its carbon": [0, 0, 0, 0, 0, 0.023, 0.017], "Ru from the precursor alone, if its residues can form solids, and its carbon graphite, with no barrier": [0, 0, 0, 0, 0, 0.042, 0.62], "still_changing_in_the_last_cycle": "325 to 350 °C", "C left in broken ligands by its first dose": [8.5, 10, 11, 12, 11, 10, 6.9], "at_400_°C_where_the_cycles_give_no_growth": {"left_on_each_nm2": {"Si*": 12, "cyclo[C(CCH2)CCHCHCH]*": 1.7, "C2*": 0.2, "cyclo[CCCHCHCH]*": 0.13}, "most_limiting_step": "Ru(EtCp)2* → Ru(cyclo[C(CHCH3)CHCHCHCH])(EtCp)* + H*, in the dose and purge of Ru(EtCp)2. Its barrier on the bare face is 0.94 eV. Made ten times faster both ways, it raises the growth a few cycles later from 0.064 to 0.14, the most of 30 tried that pile up no residue. Over the last 20 of 200 more cycles the mean growth is 0.13 with that haste, and 0.064 without."}}, "RPBE": {"outcomes": {"50 to 650 °C": "no growth of RuSi"}, "°C": [100, 150, 200, 250, 300, 350, 400], "Ru in a cycle": [0, 0, 0, 0, 0, 0, 0], "Si in a cycle": [0, 0, 0, 0, 0, 0, 0], "Ru from the precursor alone, with no sink for its carbon": [0, 0, 0, 0, 0, 0, 0], "Ru from the precursor alone, if its residues can form solids, and its carbon graphite, with no barrier": [0, 0, 0, 0, 0, 0, 0], "C left in broken ligands by its first dose": [0, 0, 0, 0, 0, 0, 0], "at_400_°C_where_the_cycles_give_no_growth": {"left_on_each_nm2": {"Si*": 6.1}}}, "rev-vdW-DF2, if every adsorbate crowds every other": {"50 to 150 °C": "no growth of RuSi", "175 to 325 °C": "no growth of RuSi, with solid SiC favoured", "350 to 650 °C": "no growth of RuSi"}, "rev-vdW-DF2, if a metal atom can join or leave the film with one halogen, as at a kink": {"50 to 100 °C": "no growth of RuSi", "125 to 425 °C": "no growth of RuSi, with solid SiC favoured", "450 to 475 °C": "self-limited growth, off the film's composition, with solid C favoured", "500 to 650 °C": "self-limited growth, off the film's composition"}}, "one_simulated_cycle": {"about": "Cycle 59 of rev-vdW-DF2's simulation at 450 °C, on each nm². Only the largest amounts are given.", "doses": [{"dose": "Ru(EtCp)2", "gases_given_off_less_taken_up": {"H2(g)": 0.54, "Ru(EtCp)2(g)": -0.16, "cyclo[C(CHCH3)CHCHCHCH](g)": 0.084, "C2H2(g)": 0.0076}, "left_after_its_purge": {"Si*": 12, "C2*": 0.74, "cyclo[C(CCH2)CCHCHCH]*": 0.59, "C*": 0.34, "CCHCHCHC*": 0.28, "cyclo[CCCHCHCH]*": 0.23}, "change_in_solids": {"Ru2Si3(s)": 0.067}}, {"dose": "SiH2Cl2", "gases_given_off_less_taken_up": {"SiH2Cl2(g)": -160000, "SiCl2(g)": 160000, "H2(g)": 160000, "C2H2(g)": 0.76, "HCl(g)": 0.45, "SiHCl3(g)": 0.038, "C2H4(g)": 0.025}, "left_after_its_purge": {"Si*": 13, "C2*": 0.56, "C*": 0.45, "cyclo[C(CCH2)CCHCHCH]*": 0.38, "CCHCHCHC*": 0.31, "cyclo[CCCHCHCH]*": 0.26}, "change_in_solids": {}}]}, "simulated_window_up_to_400_°C": {"rev-vdW-DF2": "none", "r²SCAN+rVV10": "none", "optB88-vdW": "none", "RPBE": "none", "agreement": "No functional has one.", "rev-vdW-DF2, if every adsorbate crowds every other": "none", "rev-vdW-DF2, if a metal atom can join or leave the film with one halogen, as at a kink": "none"}}